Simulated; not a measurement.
{"material": "Pb(111) on NiSi(210) (MnP structure)", "family": "metal films on silicides and a germanide", "design": {"metal": "Pb(111)", "substrate": "NiSi(210)"}, "interface": "Pb(111) on NiSi(210) (MnP structure)", "metal_structure": "fcc", "model": "A clean film on a clean face, at 0 K. It is strained to a common cell with at least six of its atoms to a layer, and never to a smaller one or a multiple of that, even where the two lattices match, so it usually meets the face at many different sites. The work of adhesion is the work to part them, or twice the metal's surface energy if that is less. The contact angle follows from it by the Young–Dupré equation.", "method": "r²SCAN+rVV10 with PAW at 450 eV, in the DFT code. The learned potential PET-MAD searched for the face's reconstruction and the film's placing, and DFT relaxed the lowest that it found, with the ceramic's lower half held and the film's outer layers rigid. There is no dipole correction. Each material's crystal and surface energy, and an insulator's band edges, were calculated once beforehand, and aren't among this design's timed runs.", "check_against_measurements": {"summary": "No measurement of wetting was found for these crystals, so the values are unchecked. On insulating oxides and halides, the same method's changes were 0.73 J/m² off, against 0.84 for predicting none.", "properties": {}}, "warnings": ["To fit the cell, the film is strained by over 7% in one direction, far more than a thick film would hold. The work to part is that strained film's, while the metal's surface energy, which sets the contact angle and caps the work of adhesion, is the unstrained one."], "work_of_adhesion_J_per_m2": 0.93, "work_to_part_J_per_m2": 1.59, "work_to_part_before_sides_relax_J_per_m2": 2.13, "work_to_part_by_PET_MAD_J_per_m2": 1.3, "given_back_as_sides_relax_J_per_m2": {"film": 0.46, "ceramic": 0.09}, "contact_angle_degrees": 0, "metal_surface_energy_J_per_m2": 0.47, "ceramic_surface_energy_mean_of_both_faces_J_per_m2": 2.23, "first_layer_above_highest_ceramic_atom_angstrom": 1.89, "first_layer_to_nearest_ceramic_atom": {"Pb–Si": {"least_angstrom": 2.9, "mean_angstrom": 3.01, "film_atoms": 9, "film_atoms_near_the_least": 8, "near_means_within_angstrom": 0.35}, "Pb–Ni": {"least_angstrom": 2.69, "mean_angstrom": 2.94, "film_atoms": 9, "film_atoms_near_the_least": 7, "near_means_within_angstrom": 0.35}}, "in_the_top_angstrom_of_a_cell_of_the_bare_face": "2 Si and 2 Ni", "area_angstrom2": 93.3, "film_principal_strains": [0.056, -0.0767], "angle_as_laid_between_film_shortest_in_plane_bond_and_face_shortest_repeat_degrees": 0.0, "k_mesh": [3, 3, 1], "crystals": ["NiSi is indexed in Pnma, with a = 5.106 Å, b = 3.337 Å, c = 5.549 Å, as DFT relaxed it. It started from the Crystallography Open Database's entry 2300558, which PET-MAD relaxed first."], "structure_relaxed_by_PET_MAD": {"cell_angstrom": [[-8.403, 5.549, 0.0], [-8.403, -5.549, 0.0], [0.0, 0.0, 31.679]], "elements": ["Si", "Si", "Si", "Si", "Ni", "Ni", "Ni", "Ni", "Ni", "Ni", "Ni", "Ni", "Si", "Si", "Si", "Si", "Si", "Si", "Si", "Si", "Ni", "Ni", "Ni", "Ni", "Ni", "Ni", "Ni", "Ni", "Si", "Si", "Si", "Si", "Si", "Si", "Si", "Si", "Ni", "Ni", "Ni", "Ni", "Ni", "Ni", "Ni", "Ni", "Si", "Si", "Si", "Si", "Si", "Si", "Si", "Si", "Ni", "Ni", "Ni", "Ni", "Ni", "Ni", "Ni", "Ni", "Si", "Si", "Si", "Si", "Si", "Si", "Si", "Si", "Ni", "Ni", "Ni", "Ni", "Ni", "Ni", "Ni", "Ni", "Si", "Si", "Si", "Si", "Pb", "Pb", "Pb", "Pb", "Pb", "Pb", "Pb", "Pb", "Pb", "Pb", "Pb", "Pb", "Pb", "Pb", "Pb", "Pb", "Pb", "Pb", "Pb", "Pb", "Pb", "Pb", "Pb", "Pb", "Pb", "Pb", "Pb", "Pb", "Pb", "Pb", "Pb", "Pb", "Pb", "Pb", "Pb", "Pb"], "positions_angstrom": [[-11.058, -3.52, 5.5], [-11.058, 2.029, 5.5], [-6.857, 0.744, 5.5], [-15.26, 0.744, 5.5], [-4.656, 1.026, 5.808], [-13.059, 1.026, 5.808], [-8.858, -3.802, 5.809], [-8.858, 1.747, 5.809], [-14.329, -0.919, 6.818], [-5.926, -0.919, 6.818], [-10.128, -1.857, 6.818], [-10.128, 3.692, 6.818], [-7.805, 3.372, 6.86], [-7.805, -2.176, 6.86], [-12.006, -0.599, 6.86], [-3.604, -0.599, 6.86], [-5.48, 2.402, 7.312], [-5.48, -3.147, 7.312], [-1.278, 0.37, 7.312], [-9.682, 0.37, 7.312], [-7.364, 1.062, 7.772], [-7.364, -4.486, 7.772], [-3.162, 1.711, 7.771], [-11.566, 1.711, 7.771], [-8.595, -1.046, 8.78], [-8.595, 4.503, 8.78], [-12.796, -1.729, 8.78], [-4.393, -1.729, 8.78], [-10.498, -2.312, 9.03], [-10.498, 3.237, 9.03], [-14.699, -0.464, 9.03], [-6.296, -0.464, 9.03], [-8.058, 2.309, 9.457], [-8.058, -3.239, 9.457], [-3.857, 0.465, 9.457], [-12.26, 0.465, 9.457], [-9.962, -4.504, 9.715], [-9.962, 1.045, 9.715], [-5.76, 1.729, 9.715], [-14.164, 1.729, 9.715], [-11.242, -1.048, 10.825], [-2.824, -1.048, 10.828], [-7.029, 3.825, 10.826], [-7.043, -1.73, 10.841], [-13.114, -2.358, 11.056], [-4.725, -2.322, 11.054], [-8.915, -0.432, 11.036], [-8.906, 5.127, 11.058], [-10.666, -3.236, 11.468], [-10.67, 2.313, 11.488], [-6.459, 0.454, 11.49], [-14.868, 0.467, 11.509], [-4.157, 1.021, 11.751], [-12.581, 1.049, 11.75], [-8.363, -3.808, 11.773], [-8.356, 1.742, 11.724], [-13.786, -1.067, 12.783], [-5.408, -1.054, 12.815], [-9.6, -1.709, 12.762], [-9.587, 3.824, 12.777], [-7.303, 3.19, 13.159], [-7.34, -2.349, 13.247], [-11.535, -0.426, 13.157], [-3.123, -0.466, 13.189], [-4.948, 2.225, 13.568], [-13.356, 2.286, 13.542], [-9.122, -5.048, 13.58], [-9.171, 0.542, 13.485], [-6.843, 0.99, 13.748], [-15.21, 0.984, 13.789], [-11.019, -3.794, 13.701], [-11.057, 1.785, 13.746], [-8.145, 4.469, 14.833], [-8.207, -0.942, 14.832], [-12.298, -1.784, 14.819], [-3.984, -1.744, 14.911], [-10.06, -2.231, 14.985], [-10.153, 3.44, 15.018], [-14.328, -0.736, 15.028], [-5.977, -0.64, 15.071], [-19.656, -2.235, 17.815], [-16.759, -0.156, 17.375], [-22.443, -3.693, 16.414], [-16.17, -3.609, 16.186], [-13.315, -2.245, 17.334], [-19.325, -5.256, 16.208], [-22.411, -0.132, 17.912], [-19.734, 0.802, 16.185], [-25.194, -2.219, 17.318], [-22.055, -2.274, 20.432], [-19.506, 0.044, 20.324], [-24.976, -3.932, 20.486], [-19.372, -4.326, 20.407], [-16.842, -2.045, 20.23], [-22.302, -5.808, 19.837], [-24.848, -0.265, 20.293], [-22.272, 1.953, 20.516], [-27.691, -2.074, 19.636], [-24.288, -2.075, 23.319], [-21.487, -0.226, 23.319], [-18.686, 1.624, 23.319], [-21.487, -3.925, 23.319], [-18.686, -2.075, 23.319], [-15.885, -0.226, 23.319], [-18.686, -5.774, 23.319], [-15.885, -3.925, 23.319], [-13.084, -2.075, 23.319], [-20.553, -2.075, 26.179], [-17.752, -0.226, 26.179], [-23.354, -3.925, 26.179], [-17.752, -3.925, 26.179], [-14.951, -2.075, 26.179], [-20.553, -5.774, 26.179], [-23.354, -0.226, 26.179], [-20.553, 1.624, 26.179], [-26.155, -2.075, 26.179]]}, "structure_relaxed_by_DFT": {"cell_angstrom": [[-8.403, 5.549, 0.0], [-8.403, -5.549, 0.0], [0.0, 0.0, 31.679]], "elements": ["Si", "Si", "Si", "Si", "Ni", "Ni", "Ni", "Ni", "Ni", "Ni", "Ni", "Ni", "Si", "Si", "Si", "Si", "Si", "Si", "Si", "Si", "Ni", "Ni", "Ni", "Ni", "Ni", "Ni", "Ni", "Ni", "Si", "Si", "Si", "Si", "Si", "Si", "Si", "Si", "Ni", "Ni", "Ni", "Ni", "Ni", "Ni", "Ni", "Ni", "Si", "Si", "Si", "Si", "Si", "Si", "Si", "Si", "Ni", "Ni", "Ni", "Ni", "Ni", "Ni", "Ni", "Ni", "Si", "Si", "Si", "Si", "Si", "Si", "Si", "Si", "Ni", "Ni", "Ni", "Ni", "Ni", "Ni", "Ni", "Ni", "Si", "Si", "Si", "Si", "Pb", "Pb", "Pb", "Pb", "Pb", "Pb", "Pb", "Pb", "Pb", "Pb", "Pb", "Pb", "Pb", "Pb", "Pb", "Pb", "Pb", "Pb", "Pb", "Pb", "Pb", "Pb", "Pb", "Pb", "Pb", "Pb", "Pb", "Pb", "Pb", "Pb", "Pb", "Pb", "Pb", "Pb", "Pb", "Pb"], "positions_angstrom": [[-11.058, -3.52, 5.5], [-11.058, 2.029, 5.5], [-6.857, 0.744, 5.5], [-15.26, 0.744, 5.5], [-4.656, 1.026, 5.808], [-13.059, 1.026, 5.808], [-8.858, -3.802, 5.809], [-8.858, 1.747, 5.809], [-14.329, -0.919, 6.818], [-5.926, -0.919, 6.818], [-10.128, -1.857, 6.818], [-10.128, 3.692, 6.818], [-7.805, 3.372, 6.86], [-7.805, -2.176, 6.86], [-12.006, -0.599, 6.86], [-3.604, -0.599, 6.86], [-5.48, 2.402, 7.312], [-5.48, -3.147, 7.312], [-1.278, 0.37, 7.312], [-9.682, 0.37, 7.312], [-7.364, 1.062, 7.772], [-7.364, -4.486, 7.772], [-3.162, 1.711, 7.771], [-11.566, 1.711, 7.771], [-8.595, -1.046, 8.78], [-8.595, 4.503, 8.78], [-12.796, -1.729, 8.78], [-4.393, -1.729, 8.78], [-10.498, -2.312, 9.03], [-10.498, 3.237, 9.03], [-14.699, -0.464, 9.03], [-6.296, -0.464, 9.03], [-8.058, 2.309, 9.457], [-8.058, -3.239, 9.457], [-3.857, 0.465, 9.457], [-12.26, 0.465, 9.457], [-9.962, -4.504, 9.715], [-9.962, 1.045, 9.715], [-5.76, 1.729, 9.715], [-14.164, 1.729, 9.715], [-11.235, -1.039, 10.824], [-2.822, -1.043, 10.825], [-7.025, 3.816, 10.825], [-7.041, -1.733, 10.841], [-13.11, -2.356, 11.05], [-4.72, -2.328, 11.04], [-8.906, -0.422, 11.023], [-8.902, 5.13, 11.046], [-10.664, -3.231, 11.465], [-10.672, 2.317, 11.486], [-6.461, 0.458, 11.485], [-14.867, 0.458, 11.5], [-4.154, 1.024, 11.734], [-12.583, 1.043, 11.742], [-8.356, -3.8, 11.756], [-8.36, 1.747, 11.718], [-13.786, -1.07, 12.777], [-5.398, -1.05, 12.787], [-9.594, -1.704, 12.743], [-9.586, 3.83, 12.764], [-7.284, 3.172, 13.156], [-7.319, -2.355, 13.227], [-11.519, -0.41, 13.151], [-3.106, -0.443, 13.167], [-4.935, 2.229, 13.572], [-13.342, 2.303, 13.529], [-9.109, -5.055, 13.558], [-9.159, 0.531, 13.491], [-6.833, 0.983, 13.733], [-15.196, 0.98, 13.755], [-10.998, -3.782, 13.69], [-11.038, 1.792, 13.728], [-8.124, 4.467, 14.791], [-8.173, -0.975, 14.787], [-12.296, -1.753, 14.787], [-3.952, -1.72, 14.858], [-10.062, -2.191, 14.978], [-10.125, 3.418, 15.02], [-14.316, -0.717, 15.033], [-5.952, -0.636, 15.054], [-19.577, -2.186, 17.85], [-16.616, -0.083, 17.294], [-22.285, -3.695, 16.405], [-16.171, -3.612, 16.171], [-13.243, -2.456, 17.224], [-19.282, -5.252, 16.214], [-22.339, -0.188, 17.897], [-19.59, 0.724, 16.163], [-25.063, -2.246, 17.248], [-22.092, -2.407, 20.374], [-19.59, 0.071, 20.393], [-25.044, -3.99, 20.45], [-19.407, -4.416, 20.319], [-16.903, -2.004, 20.089], [-22.337, -5.846, 19.541], [-24.838, -0.296, 20.264], [-22.316, 2.027, 20.444], [-27.669, -2.07, 19.437], [-24.283, -2.07, 23.196], [-21.482, -0.22, 23.196], [-18.681, 1.63, 23.196], [-21.482, -3.919, 23.196], [-18.681, -2.07, 23.196], [-15.88, -0.22, 23.196], [-18.681, -5.769, 23.196], [-15.88, -3.919, 23.196], [-13.079, -2.07, 23.196], [-20.548, -2.07, 26.057], [-17.748, -0.22, 26.057], [-23.35, -3.919, 26.057], [-17.748, -3.919, 26.057], [-14.946, -2.07, 26.057], [-20.548, -5.769, 26.057], [-23.35, -0.22, 26.057], [-20.548, 1.63, 26.057], [-26.15, -2.07, 26.057]]}, "work_of_adhesion_is_capped": "The calculated work to part is larger than the metal's own work of cohesion, so the work of adhesion is the latter. The work to part is the interface's, and a margin of under about 0.1 J/m² doesn't settle which would break first.", "notes_on_the_results": {"warnings": ["In every placing that PET-MAD tried, some atom left its layer, so this interface is not abrupt."]}, "run_times": ["search of a film's placings with PET-MAD (116 atoms): 105 s on 16 vCPUs (AMD EPYC).", "r²SCAN+rVV10 relaxation of a slab, 5 runs (36 to 116 atoms): 50 to 2,123 s each on 16 vCPUs (AMD EPYC, Intel Xeon)."]}